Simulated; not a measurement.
{"material": "amorphous SiO₂/largely crystalline HfO₂ with an oxide layer of 50% Ca and 50% Y", "family": "dipole layers between amorphous silica and largely crystalline hafnia", "design": {"dopant": "Ca", "codopant": "Y", "share": 50}, "added_cations_1e14_per_cm2": {"Ca": 3.63, "Y": 3.63}, "method": "Learned potentials made this structure. NEP89 quenched the two films, and PET-MAD relaxed them, and then, with every mass set to 25 u, melted the middle of the stack at 5000 K, held it at 3200 K for 4.5 ps, cooled it to 1400 K in 9 ps and then to 100 K, and relaxed it. r²SCAN at 500 eV (PAW, Γ point, dipole correction) then relaxed it for up to 12 steps, towards 0.12 eV/Å. Atoms tagged 0 stayed where the potentials put them, and those tagged 2 moved as one body. The undoped stacks' and crystalline oxides' values were calculated beforehand in the DFT code, with the same PAW files. A threshold shift is the vacuum step of a blank, which is the same stack with a layer of HfO₂, less this stack's.", "check_against_measurements": "This method missed its check: for six elements, differences between mean shifts were 0.32 V off, where 0.25 was allowed and predicting no change gives 0.44. That supports a large change's direction, and not its size. The other quantities are unchecked. No measured shift was compared for Ca. Measured with Y alone, in other stacks: −0.14 V for 0.1 nm of its oxide, and −0.22 V for 0.7 nm (Zheng et al., IEEE Transactions on Electron Devices, 2022).", "limits": "There is no silicon channel, gate metal or fixed charge, and the layer was put at the interface by hand. The potentials have no explicit long-range electrostatics. PET-MAD's energies favour large dipoles more than r²SCAN's do, so it probably exaggerates differences between layers. The slab's free faces can set its gap. The melt's height is fixed by an assumed volume for each oxide, which the added thickness mostly repeats.", "note": "This is one small glass. Its step scatters from glass to glass by 0.6 to 1.2 V, depending on the layer, so only the mean of many is a prediction. A state's shares are as the DFT code divides it among the atoms, and another division would give other shares.", "zero_of_the_shifts": "The blank only adds HfO₂ to HfO₂, which should shift nothing, yet its vacuum step lies 0.26 ± 0.05 V from that of the stack with no layer, for an unknown cause. So the zero of these shifts is unsure by about that much, and those from the blank were mostly more negative than the measured ones.", "threshold_shift_of_all_cells_V": {"mean": -0.735, "standard_error": 0.08, "cells": 128, "mean_from_the_stack_with_no_layer": -0.47}, "r2SCAN": {"vacuum_step_hafnia_less_silica_eV": 0.261, "slab_gap_eV": 3.845, "highest_filled_state_shares": {"O": 0.94, "Si": 0.0, "Hf": 0.05, "Y": 0.0, "Ca": 0.01}, "lowest_empty_state_shares": {"O": 0.67, "Si": 0.21, "Hf": 0.01, "Y": 0.01, "Ca": 0.1}, "threshold_shift_V": -1.921, "largest_force_left_eV_per_angstrom": 0.1, "dopants": {"Ca": {"effective_coordination_number": 4.74, "oxygen_bond_angstrom": 2.347, "share_of_its_oxygens_on_Si": 0.56, "share_of_its_oxygens_on_Hf": 0.5}, "Y": {"effective_coordination_number": 4.77, "oxygen_bond_angstrom": 2.238, "share_of_its_oxygens_on_Si": 0.39, "share_of_its_oxygens_on_Hf": 0.56}}, "Si_O_Si_bridges": 43, "oxygens_on_one_Si": 11, "O_O_bonds": 0}, "structure_from_the_learned_potentials": {"cell_angstrom": [10.5, 10.5, 29.0], "elements": "O O O O O O Si O O O O Si O Si O O O O O O Si Si O O O Si O O Si Si O O Si O O O Si Si O O O Si O Si O Si O O O O O Si Si Si O O Si Si O Si O Si O Si O O O Si O O O Si O Hf Hf O O Hf O Hf Hf O O Hf O O Hf O O O O O Hf Hf Hf O O O O O O Hf O Hf O O O Hf O Hf O Hf Hf Hf O O Hf O O O O O O Hf O O O O O O O O Hf O O O Hf Hf O O Hf Hf O O O O O Y O Ca O O O O Y O Y O Ca Ca Ca Y", "tags": "011100101001001010101011100101000010110010110100011001110010010011011101122211221122222221111111222122221222111221111121211112221121122121222111111111111111111111", "positions_angstrom": [[5.513, 0.102, 5.588], [9.841, 0.637, 10.021], [10.234, 6.125, 12.454], [5.953, 6.895, 10.462], [1.048, 9.253, 6.352], [4.401, 6.578, 8.476], [4.221, 3.896, 9.717], [0.268, 1.223, 5.547], [4.771, 0.89, 12.119], [9.171, 1.807, 7.533], [7.974, 6.078, 5.419], [3.735, 2.211, 12.161], [6.774, 4.021, 6.397], [9.333, 6.546, 8.161], [7.281, 2.049, 11.864], [2.059, 8.61, 8.665], [9.787, 9.095, 12.05], [5.366, 3.629, 8.479], [9.399, 6.599, 9.768], [2.837, 3.448, 9.039], [5.037, 7.726, 9.44], [8.251, 4.642, 6.198], [6.356, 3.342, 14.567], [7.91, 6.842, 12.018], [2.81, 1.479, 13.442], [6.03, 10.327, 8.602], [4.247, 4.987, 6.434], [6.44, 0.46, 10.012], [10.263, 1.562, 8.686], [2.38, 8.692, 10.217], [8.074, 7.434, 7.606], [4.642, 2.486, 6.18], [9.298, 1.867, 5.913], [9.106, 3.44, 5.476], [6.842, 9.998, 12.476], [2.879, 0.58, 6.087], [6.37, 0.753, 11.659], [2.408, 5.809, 11.262], [4.71, 0.629, 8.062], [7.489, 8.835, 5.492], [0.398, 0.807, 12.631], [4.408, 0.924, 6.472], [1.942, 7.331, 10.943], [1.613, 0.387, 13.675], [7.22, 0.104, 7.549], [5.288, 4.328, 13.812], [5.75, 8.758, 8.365], [9.016, 5.047, 7.587], [2.831, 7.26, 6.531], [2.27, 2.578, 11.354], [1.558, 9.932, 10.79], [1.318, 0.357, 6.468], [1.547, 7.996, 7.258], [1.61, 3.384, 10.103], [4.048, 3.48, 13.196], [1.25, 4.868, 10.601], [7.268, 7.373, 6.172], [4.265, 6.544, 6.854], [4.768, 2.886, 10.822], [5.257, 3.793, 6.866], [1.049, 0.831, 8.004], [6.285, 6.6, 12.038], [5.643, 7.14, 6.212], [7.098, 10.354, 5.937], [3.805, 5.264, 10.551], [4.02, 8.685, 10.304], [0.276, 7.023, 7.54], [0.043, 10.329, 11.35], [5.731, 7.611, 13.098], [0.248, 2.932, 9.367], [8.124, 0.929, 5.275], [9.154, 5.973, 11.282], [10.176, 3.396, 14.454], [0.438, 1.939, 23.294], [0.439, 7.194, 23.292], [5.692, 3.092, 23.716], [4.245, 2.736, 17.155], [6.012, 2.452, 16.422], [9.193, 8.343, 23.717], [9.19, 9.779, 22.189], [7.269, 7.895, 19.776], [8.875, 9.619, 20.084], [2.184, 8.341, 23.718], [7.438, 7.195, 23.297], [7.438, 0.69, 21.708], [3.938, 0.689, 21.706], [2.189, 4.528, 22.196], [5.689, 8.343, 23.725], [9.189, 5.901, 23.666], [5.718, 4.518, 20.061], [6.727, 9.204, 15.143], [4.677, 5.334, 14.897], [9.529, 8.212, 17.256], [2.36, 3.604, 18.126], [7.449, 0.377, 19.184], [3.573, 5.402, 17.747], [7.442, 3.416, 21.901], [3.939, 5.941, 21.71], [0.442, 5.932, 21.713], [8.823, 1.856, 19.233], [0.44, 3.406, 21.903], [3.938, 7.192, 23.297], [5.686, 0.652, 23.663], [2.188, 9.776, 22.187], [1.583, 1.604, 17.865], [0.439, 8.656, 21.894], [2.192, 5.899, 23.667], [5.69, 4.532, 22.191], [6.079, 1.858, 19.563], [4.021, 0.836, 19.623], [0.562, 7.208, 18.037], [5.688, 9.78, 22.193], [9.193, 4.53, 22.195], [7.474, 3.421, 19.423], [3.19, 2.591, 19.604], [9.08, 4.552, 20.095], [2.999, 1.235, 16.322], [9.994, 10.03, 17.588], [2.187, 3.088, 23.724], [2.139, 3.197, 16.016], [3.939, 3.414, 21.906], [6.883, 0.818, 17.199], [2.162, 5.078, 19.909], [4.245, 5.726, 19.643], [5.464, 7.189, 19.369], [9.188, 0.649, 23.661], [3.94, 8.663, 21.908], [0.438, 0.682, 21.709], [9.629, 8.025, 15.206], [5.872, 9.782, 20.077], [7.438, 5.942, 21.713], [8.738, 6.911, 18.903], [5.693, 9.618, 16.689], [9.189, 3.091, 23.721], [5.687, 5.901, 23.665], [1.787, 6.234, 15.241], [7.439, 1.946, 23.29], [0.133, 5.714, 19.313], [7.438, 8.663, 21.906], [2.188, 0.647, 23.659], [3.938, 1.942, 23.292], [3.541, 6.447, 16.035], [2.329, 10.191, 20.077], [7.192, 3.636, 17.497], [4.823, 0.71, 15.453], [8.581, 4.478, 11.104], [7.284, 8.911, 17.991], [0.865, 7.528, 13.669], [2.45, 5.778, 12.838], [4.73, 9.533, 13.677], [0.438, 4.228, 18.045], [3.98, 0.048, 17.763], [2.163, 9.361, 13.512], [6.093, 5.048, 12.565], [0.381, 0.428, 19.362], [1.304, 0.637, 15.254], [1.634, 4.102, 14.145], [4.254, 8.255, 16.062], [7.325, 3.084, 9.97], [10.39, 2.31, 16.413], [8.374, 3.503, 13.205], [8.033, 8.593, 13.555]]}, "structure_after_r2SCAN": {"cell_angstrom": [10.5, 10.5, 29.0], "elements": "O O O O O O Si O O O O Si O Si O O O O O O Si Si O O O Si O O Si Si O O Si O O O Si Si O O O Si O Si O Si O O O O O Si Si Si O O Si Si O Si O Si O Si O O O Si O O O Si O Hf Hf O O Hf O Hf Hf O O Hf O O Hf O O O O O Hf Hf Hf O O O O O O Hf O Hf O O O Hf O Hf O Hf Hf Hf O O Hf O O O O O O Hf O O O O O O O O Hf O O O Hf Hf O O Hf Hf O O O O O Y O Ca O O O O Y O Y O Ca Ca Ca Y", "tags": "011100101001001010101011100101000010110010110100011001110010010011011101122211221122222221111111222122221222111221111121211112221121122121222111111111111111111111", "positions_angstrom": [[5.513, 0.102, 5.588], [9.852, 0.624, 10.003], [10.299, 6.085, 12.452], [6.023, 6.9, 10.403], [1.048, 9.253, 6.352], [4.401, 6.578, 8.476], [4.221, 3.887, 9.706], [0.268, 1.223, 5.547], [4.805, 0.868, 12.076], [9.171, 1.807, 7.533], [7.974, 6.078, 5.419], [3.769, 2.183, 12.14], [6.774, 4.021, 6.397], [9.333, 6.546, 8.161], [7.312, 2.003, 11.874], [2.059, 8.61, 8.665], [9.843, 9.068, 11.98], [5.366, 3.629, 8.479], [9.429, 6.578, 9.763], [2.837, 3.448, 9.039], [5.054, 7.722, 9.434], [8.251, 4.642, 6.198], [6.459, 3.377, 14.431], [7.968, 6.79, 11.983], [2.857, 1.456, 13.41], [6.03, 10.327, 8.602], [4.247, 4.987, 6.434], [6.456, 0.5, 9.977], [10.263, 1.562, 8.686], [2.4, 8.696, 10.211], [8.074, 7.434, 7.606], [4.642, 2.486, 6.18], [9.298, 1.867, 5.913], [9.106, 3.44, 5.476], [6.862, 9.905, 12.338], [2.879, 0.58, 6.087], [6.4, 0.72, 11.627], [2.446, 5.818, 11.228], [4.71, 0.629, 8.062], [7.489, 8.835, 5.492], [0.413, 0.803, 12.597], [4.408, 0.924, 6.472], [1.936, 7.325, 10.896], [1.64, 0.387, 13.633], [7.22, 0.104, 7.549], [5.359, 4.324, 13.688], [5.75, 8.758, 8.365], [9.016, 5.047, 7.587], [2.831, 7.26, 6.531], [2.298, 2.543, 11.334], [1.6, 9.96, 10.758], [1.318, 0.357, 6.468], [1.547, 7.996, 7.258], [1.622, 3.365, 10.108], [4.097, 3.458, 13.153], [1.284, 4.85, 10.614], [7.268, 7.373, 6.172], [4.265, 6.544, 6.854], [4.789, 2.871, 10.795], [5.257, 3.793, 6.866], [1.049, 0.831, 8.004], [6.342, 6.576, 11.976], [5.643, 7.14, 6.212], [7.098, 10.354, 5.937], [3.835, 5.271, 10.508], [4.037, 8.666, 10.309], [0.276, 7.023, 7.54], [0.078, 10.324, 11.314], [5.779, 7.556, 13.053], [0.264, 2.925, 9.364], [8.124, 0.929, 5.275], [9.222, 5.93, 11.277], [10.252, 3.379, 14.406], [0.616, 2.15, 23.062], [0.617, 7.405, 23.06], [5.869, 3.303, 23.484], [4.37, 2.805, 17.035], [6.138, 2.549, 16.306], [9.37, 8.555, 23.485], [9.368, 9.99, 21.956], [7.451, 8.05, 19.599], [9.059, 9.785, 19.866], [2.362, 8.553, 23.486], [7.616, 7.406, 23.065], [7.616, 0.901, 21.476], [4.116, 0.901, 21.474], [2.367, 4.739, 21.964], [5.867, 8.554, 23.493], [9.367, 6.112, 23.434], [5.894, 4.731, 19.818], [6.814, 9.264, 15.011], [4.8, 5.371, 14.752], [9.637, 8.377, 17.108], [2.545, 3.728, 17.962], [7.65, 0.547, 18.956], [3.767, 5.513, 17.544], [7.62, 3.627, 21.669], [4.117, 6.152, 21.478], [0.62, 6.144, 21.481], [9.0, 2.042, 18.945], [0.618, 3.618, 21.671], [4.116, 7.403, 23.065], [5.864, 0.863, 23.43], [2.366, 9.988, 21.955], [1.741, 1.721, 17.702], [0.617, 8.868, 21.662], [2.37, 6.11, 23.435], [5.868, 4.743, 21.959], [6.266, 2.043, 19.298], [4.196, 0.99, 19.403], [0.711, 7.42, 17.876], [5.866, 9.991, 21.961], [9.37, 4.741, 21.962], [7.644, 3.606, 19.202], [3.299, 2.714, 19.461], [9.256, 4.726, 19.863], [3.109, 1.328, 16.13], [10.104, 10.208, 17.388], [2.365, 3.3, 23.492], [2.297, 3.274, 15.846], [4.117, 3.626, 21.674], [7.046, 0.915, 16.983], [2.339, 5.254, 19.689], [4.421, 5.942, 19.422], [5.645, 7.39, 19.105], [9.366, 0.86, 23.429], [4.118, 8.874, 21.676], [0.616, 0.894, 21.477], [9.722, 8.092, 15.067], [6.044, 9.98, 19.839], [7.616, 6.153, 21.481], [8.89, 7.059, 18.712], [5.808, 9.707, 16.575], [9.367, 3.302, 23.489], [5.865, 6.112, 23.433], [1.874, 6.289, 15.164], [7.617, 2.157, 23.058], [0.321, 5.878, 19.1], [7.616, 8.875, 21.674], [2.365, 0.858, 23.427], [4.116, 2.153, 23.06], [3.672, 6.529, 15.846], [2.52, 10.325, 19.862], [7.345, 3.795, 17.273], [4.952, 0.79, 15.307], [8.676, 4.43, 11.092], [7.486, 9.05, 17.799], [0.913, 7.558, 13.621], [2.562, 5.82, 12.792], [4.797, 9.492, 13.63], [0.624, 4.39, 17.835], [4.116, 0.132, 17.578], [2.195, 9.37, 13.439], [6.114, 5.0, 12.386], [0.584, 0.539, 19.165], [1.351, 0.653, 15.2], [1.658, 4.185, 14.075], [4.382, 8.338, 15.863], [7.228, 3.158, 10.071], [10.439, 2.396, 16.409], [8.484, 3.436, 13.183], [8.095, 8.575, 13.485]]}, "run_times": ["melt and quench of 2 cells with the learned potential PET-MAD, 64 runs (162 atoms): 2,284 to 5,014 s each on 4 vCPUs (AMD EPYC, Intel Xeon).", "r²SCAN relaxation, 128 runs (162 atoms): 101 to 951 s each on 16 vCPUs (AMD EPYC, Intel Xeon).", "HSE06 single point, 4 runs (162 atoms): 421 to 576 s each on 16 vCPUs (AMD EPYC)."]}